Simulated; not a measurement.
{"step": "Al(CH3)2Cl* + CuI* → Al(CH3)2ClI* + Cu*", "face": "θ-CuAl₂(101)", "about": "Part of a network of reactions for the thermal atomic layer deposition of CuAl2 on itself. The slab was cut from the crystal at rev-vdW-DF2's lattice (a = 6.044, c = 4.870 Å), and is 6.3 Å thick, with its lowest 42% of atoms held and Al and Cu outermost. In rev-vdW-DF2 its surface energy is 20% above that of the lowest face that was tried, (001), at chemical potentials midway between those of the film's equilibria with its two neighbouring solids. By rev-vdW-DF2's static energies this ending would take up more Al even at the film's Al-poor limit, so a lone fragment here binds to a face that would probably be partly covered. The film is taken to be this form of the crystal, though it may grow in another, or be amorphous.", "method": "Plane-wave PAW DFT in our DFT code. rev-vdW-DF2 made the structures and vibrations, from starts that learned potentials proposed, and r²SCAN+rVV10, optB88-vdW and RPBE are single points on those structures. optB88-vdW is close kin to rev-vdW-DF2, so their agreement shows little, and RPBE has no dispersion, so it binds large fragments too weakly. A star marks what is adsorbed. Each fragment is alone in its cell on a clean face, where a film that grows is crowded and rough. Energies are electronic, with no zero-point energy unless they say so. The slab is Al48Cu24, with its lowest 30 atoms held, in a cell of 1.41 nm² by 25 Å, with a dipole correction. Its k-mesh is 2×2 shifted for structures and 3×3 shifted for energies, which are extrapolated from a Gaussian smearing of 0.2 eV. Each energy had a search for lower electronic states. rev-vdW-DF2's also tested for a magnet, and the other methods have spin only where it found one. Wavenumbers are with the slab held still, so by the reduced mass the stretch of a bond to one of its atoms is too low, by up to about half where that atom is much the lighter. Reactants and products are each at their lowest found, and apart, from runs that aren't among those timed here. For a metal complex that any cycle doses, a whole silane, H2, O2, O3 and N2O, that is only among the forms in which it lands from the gas. Atoms count as bonded within 1.22 times the sum of their covalent radii plus 0.1 Å, and hollows of different stacking aren't told apart.", "search": "The learned potential PET-MAD began 36 scans and 80 guesses with the bonds half made, and refined the lowest. Another learned potential climbed from 32 copies of the lowest tops. DFT tried 2 of the lowest paths, and a lower one may exist. Moves between sites and conformers are taken to be faster than the step. One calculator jumped between all these structures, which is the likely cause of any warning on its trajectory's energy.", "known_errors": ["Against 15 barriers of small molecules on Ru, Rh, Ir and NiAl, derived from measurements (three are those of functionals that match molecular beams, one of them RPBE), the mean absolute error was 0.41 eV (46% of the mean size) in rev-vdW-DF2, 0.50 (55%) in r²SCAN+rVV10, 0.35 (39%) in optB88-vdW and 0.16 (18%) in RPBE. On average rev-vdW-DF2 put the 7 from the gas 0.56 eV (77%) too low, the 5 splittings on the surface 0.29 eV (31%) too low and the 3 recombinations 0.28 eV (22%) too high. In rev-vdW-DF2, 29 differences between them of over 0.2 eV (0.87 on average) were 58% off, and 86% had the right sign. So rev-vdW-DF2 missed our pass mark (0.2 eV and 25%, with differences under 50% off and 85% right in sign). RPBE met it. Trends between faces are barely tested. No measured case had a halogen, a precursor or a large ligand, or was on Mo or a silicide.", "In all 26 whole reactions that were checked against tabulated enthalpies (of metal halides, carbonyls and RuO₄), all four methods put the way from the gaseous precursor to the film too far uphill, by a mean 1.6 to 1.9 eV a molecule (47% to 57% of the mean size). Their spread doesn't show this error, and how it's shared among the steps is unknown.", "A random 162 steps were searched again on PET-MAD alone, about three times as hard and from another seed. In rev-vdW-DF2 its top was over 0.1 eV lower (about 14% of a typical barrier) in 24, and that much higher in 11. Only 10 of the lower ones were converged saddles that lead to the products, and those were at most 0.5 eV lower.", "As a test of the program alone, VASP made r²SCAN+rVV10 single points on the same structures for 1099 steps of smaller fragments without spin. Its barriers differed from our DFT code's by a mean 0.004 eV (0.6% of their mean size), and by at most 0.03."], "outcome": "On the lowest proposed path DFT couldn't converge this step's saddle, so the barrier is only an estimate, which may be too high or too low. The top is no stationary point: DFT relaxed it with its reacting coordinates held where PET-MAD's path was highest, and with springs on any other bond within the adsorbate that was about to part. ", "reaction_energy_eV": {"rev-vdW-DF2": 0.38, "r²SCAN+rVV10": 0.53, "optB88-vdW": 0.34, "RPBE": 0.26, "range": "0.27 eV, 72% of their mean size (0.19 eV without RPBE)", "signs": "agree"}, "in_rev-vdW-DF2": {"apart": {"Al(CH3)2Cl*": "Al to 1 Al and 1 Cu; Cl to 1 Al", "CuI*": "Cu to 5 Al and 1 Cu; I to 1 Al", "Al(CH3)2ClI*": "Cl to 1 Al; I to 1 Al and 1 Cu", "Cu*": "Cu to 5 Al and 1 Cu"}, "at_the_top": {"bonds_to_the_slab_Å": {"Cl10–Al(s)": [2.25], "Cu11–Al(s)": [2.32, 2.4, 2.55, 2.56, 2.6], "Cu11–Cu(s)": [2.65, 2.81], "I12–Al(s)": [2.7], "I12–Cu(s)": [2.8]}, "own_bonds_Å": {"Al1–C2": 1.98, "Al1–C6": 1.98, "Al1–Cl10": 2.71, "Al1–Cu11": 2.5, "Al1–I12": 3.06}, "bader_charge_e": -2.52, "bader_charges_e": {"Al1": 2.07, "C2": -0.7, "C6": -0.7, "Cl10": -0.83, "Cu11": -1.73, "I12": -0.59}, "work_function_eV": {"clean": 4.6, "with_it": 4.88}, "d_band_centre_of_the_bonded_atoms_when_clean_eV": -3.46, "largest_move_of_a_slab_atom_Å": 0.38, "wavenumbers_cm-1": "26 31 39 54 65 84 86 103 109 113 131 134 150 163 177 192 242 259 535 594 645 661 676 692 1158 1169 1392 1392 1395 1405 2915 2927 2984 2997 3006 3015"}}, "notes": ["Past the top further bonds part, to give Al(CH3)2I* + Cu* + Cl*, so the path doesn't end at the equation's products, and any backward rate follows only from detailed balance."], "run_times": ["a search for a fragment's poses with the learned potential PET-MAD (82 atoms): 858 s on 16 vCPUs (AMD EPYC).", "a search for a step's saddles with the learned potential PET-MAD (84 atoms): 2,879 s on 16 vCPUs (AMD EPYC).", "rev-vdW-DF2 search for a saddle and its ends in our DFT code, with the learned potential PET-MAD choosing the steps (84 atoms): 2,754 s on 16 vCPUs (AMD EPYC).", "rev-vdW-DF2 relaxation of a slab in our DFT code (72 atoms): 53 s on 16 vCPUs (Intel Xeon).", "rev-vdW-DF2 single point on a slab in our DFT code, with a search for lower electronic states, 3 runs (72 to 84 atoms): 18 to 862 s each on 16 vCPUs (AMD EPYC, Intel Xeon).", "r²SCAN+rVV10 single point on a slab in our DFT code, with a search for lower electronic states, 2 runs (72 to 84 atoms): 146 to 322 s each on 16 vCPUs (AMD EPYC, Intel Xeon).", "optB88-vdW single point on a slab in our DFT code, with a search for lower electronic states, 2 runs (72 to 84 atoms): 32 to 77 s each on 16 vCPUs (AMD EPYC, Intel Xeon).", "RPBE single point on a slab in our DFT code, with a search for lower electronic states, 2 runs (72 to 84 atoms): 27 to 42 s each on 16 vCPUs (AMD EPYC, Intel Xeon).", "searches for saddles and their ends with a learned potential, and not DFT (84 atoms): 14 s on one shared H100.", "rev-vdW-DF2 force constants of an adsorbate by finite differences in our DFT code, 2 runs (84 atoms): 681 to 711 s each on 16 vCPUs (AMD EPYC)."]}